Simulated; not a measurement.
{"film": "amorphous In–Ga oxide (In:Ga = 1:2)", "defect": "none", "method": "Plane-wave PAW DFT in VASP 6.6.1, with the potentials In_d, Ga_d_GW, Zn, O and H, at 450 eV, in a periodic amorphous cell of about 72 metal atoms, made self-consistent at the one k-point (¼, ¼, ¼). Each run begins with a rough one in PBEsol, which in a charged cell gives a BRMIX warning, as it starts from neutral atoms. Every run is a single point at a structure that r²SCAN relaxed in our DFT code, in a cell that a learned potential had quenched. r²SCAN and LAK are meta-GGAs, and HSE06 is a screened hybrid. A quadrupole coupling, as NMR sees it, is C_Q = eQV_zz/h, where V_zz is the largest principal value in size of the electric field gradient at the nucleus, with the atoms at rest and no spin. η is that tensor's asymmetry, from 0 to 1, and near 1 the sign of C_Q means little. Q is 2.85783 for ²H, −25.58 for ¹⁷O, 772 for ¹¹⁵In, 107 for ⁷¹Ga and 122 for ⁶⁷Zn, in mb (Pyykkö, Mol. Phys. 116, 1328, 2018), the last good to 8%. The cores are frozen, so their polarisation is left out. Semicore r²SCAN frees the s and p shells under the metals' d shells, with their _sv_GW potentials at 520 eV. In, Ga and Zn count as bonded to O within 2.65, 2.35 and 2.5 Å, and to H within 2.45, 2.2 and 2.25, and H to O within 1.3.", "film's_making": "The film is modelled by 8 cubic, periodic and stoichiometric cells of 180 atoms, with no surface and no hydrogen of their own. A learned potential cooled each from a melt, at 10 K/ps from 1,900 to 700 K, at no pressure. r²SCAN relaxed the cells to zero pressure, though a cube keeps a shear stress of about 1 GPa, and aged them: it put a vacancy (neutral, and +2) or a proton at each O, or a hydride beside each metal atom, relaxed, undid that and relaxed again, and kept any form that was over 0.04 eV lower with no O–O or metal–metal bond. A wider search can still find lower ones. A sputtered or ALD film isn't made so, and its structure may differ.", "known_errors": "Against PySCF's r²SCAN with all electrons in 11 small molecules, the gradients at In, Ga and Zn were on average 10 to 12% too small with the usual potentials, and 2 to 4% with semicore ones, which free the next s and p shells. With either they were about 4% too small at O, and 3% too large at H. In four cells of amorphous InGaZnO₄, semicore potentials raised In's by 10%, Ga's by 9% and Zn's by 4%. No value here is corrected for that. In five defects' cells with the usual potentials, a cutoff of 600 eV or four k-points moved an element's in r²SCAN by under 1% on average. No larger cell was tried, and no second code has repeated a film.", "lab_check": "Against seven measured couplings of Zn, Ga and O in crystalline oxides and hydroxides, r²SCAN's median miss was 20%, which misses our bar of 15%, LAK's 20% and HSE06's 18%. r²SCAN's were 20 to 26% too small at three Ga, 43% at the one Zn, and up to 17% too large at three O. With semicore potentials, which we tried afterwards, its median miss was 18%. We found none at In or H, or in a film.", "series": "Quadrupole couplings: perfect cells of amorphous In–Ga oxide (In:Ga = 1:2)", "cell": {"name": "cell 6", "atoms": "In24 Ga48 O108", "side_Å": 13.07, "film's_density_g/cm³": 5.82}, "¹¹⁵In": {"columns": "the atom (and its neighbours), its shortest and longest bonds in Å, C_Q in MHz in r²SCAN, LAK, HSE06 and semicore r²SCAN, and η in r²SCAN", "rows": ["0 (5 O) 2.05 2.24 -282 -279 -298 -301 0.89", "1 (6 O) 2.06 2.63 -248 -246 -261 -274 0.59", "2 (6 O) 2.10 2.22 127 125 132 133 0.62", "3 (6 O) 2.08 2.39 227 224 235 243 0.56", "4 (6 O) 2.12 2.19 104 103 110 117 0.40", "5 (5 O) 2.11 2.31 336 333 354 372 0.73", "6 (6 O) 2.06 2.38 -316 -314 -334 -326 0.30", "7 (5 O) 2.05 2.16 81 79 84 96 0.73", "8 (5 O) 2.11 2.34 224 223 237 241 0.86", "9 (6 O) 2.10 2.36 271 269 286 302 0.84", "10 (6 O) 2.12 2.36 -147 -145 -156 -168 0.34", "11 (6 O) 2.11 2.28 183 181 193 197 0.13", "12 (5 O) 2.04 2.25 -228 -226 -243 -250 0.58", "13 (5 O) 2.00 2.36 -299 -298 -319 -320 0.45", "14 (5 O) 2.05 2.17 -276 -273 -292 -290 0.82", "15 (5 O) 2.10 2.26 -223 -221 -235 -240 0.90", "16 (6 O) 2.05 2.30 -201 -199 -210 -200 0.24", "17 (7 O) 2.16 2.32 -69 -69 -72 -67 0.44", "18 (6 O) 2.10 2.50 175 173 183 197 0.39", "19 (5 O) 2.02 2.28 344 340 360 371 0.55", "20 (6 O) 2.09 2.26 153 153 158 170 0.29", "21 (6 O) 2.09 2.30 109 108 112 117 0.73", "22 (6 O) 2.05 2.49 -153 -152 -161 -157 0.76", "23 (6 O) 2.07 2.54 287 286 301 310 0.55"], "mean_size_of_C_Q_MHz": {"all": {"r²SCAN": 211, "LAK": 209, "HSE06": 222, "semicore r²SCAN": 227}, "the 9 with 5 O": {"r²SCAN": 255, "LAK": 253, "HSE06": 269, "semicore r²SCAN": 276}, "the 14 with 6 O": {"r²SCAN": 193, "LAK": 191, "HSE06": 202, "semicore r²SCAN": 208}}}, "⁷¹Ga": {"columns": "the atom (and its neighbours), its shortest and longest bonds in Å, C_Q in MHz in r²SCAN, LAK, HSE06 and semicore r²SCAN, and η in r²SCAN", "rows": ["24 (4 O) 1.81 1.95 -22.8 -22.8 -23.7 -24.6 0.48", "25 (5 O) 1.90 1.99 19.0 19.2 19.5 20.6 0.09", "26 (4 O) 1.77 1.97 -27.6 -27.7 -29.1 -30.5 0.84", "27 (5 O) 1.83 2.28 16.0 16.4 16.5 16.7 0.73", "28 (4 O) 1.82 1.92 10.1 10.2 10.5 11.4 0.52", "29 (4 O) 1.82 1.93 24.4 24.7 25.3 26.2 0.66", "30 (4 O) 1.81 1.90 -16.4 -16.5 -17.1 -17.9 0.74", "31 (4 O) 1.80 1.90 22.0 22.0 22.8 23.5 0.85", "32 (4 O) 1.81 1.92 19.9 20.0 20.8 21.6 0.83", "33 (4 O) 1.85 1.86 -12.2 -12.1 -12.7 -13.4 0.94", "34 (5 O) 1.85 2.05 13.1 13.3 13.6 13.7 0.44", "35 (4 O) 1.84 1.88 -18.1 -18.1 -19.0 -20.0 0.34", "36 (4 O) 1.79 1.93 24.6 24.7 25.3 26.6 0.47", "37 (5 O) 1.86 2.05 22.1 22.3 22.9 24.2 0.06", "38 (4 O) 1.81 1.88 25.1 25.1 25.8 27.5 0.11", "39 (4 O) 1.82 1.86 -9.6 -9.6 -10.2 -10.9 0.26", "40 (5 O) 1.86 2.06 -7.1 -7.2 -7.3 -7.7 0.64", "41 (5 O) 1.85 2.04 12.6 12.7 13.1 13.2 0.88", "42 (4 O) 1.82 1.87 -19.1 -19.2 -19.9 -20.9 0.44", "43 (4 O) 1.81 1.90 -14.9 -15.0 -15.5 -16.7 0.28", "44 (4 O) 1.81 1.89 20.5 20.3 21.0 22.5 0.68", "45 (5 O) 1.84 2.15 -30.6 -30.9 -31.9 -33.1 0.33", "46 (5 O) 1.91 2.00 -16.4 -16.5 -16.9 -17.7 0.47", "47 (4 O) 1.80 1.90 9.4 9.5 9.9 10.4 0.07", "48 (4 O) 1.84 1.90 12.8 12.8 13.2 14.0 0.79", "49 (5 O) 1.83 1.99 -14.4 -14.5 14.9 15.6 1.00", "50 (4 O) 1.82 1.92 22.2 22.5 22.9 23.9 0.36", "51 (5 O) 1.86 2.34 -11.5 -11.7 -11.9 -12.8 0.85", "52 (5 O) 1.83 2.32 26.5 26.7 27.2 28.4 0.54", "53 (4 O) 1.79 1.90 -27.9 -28.0 -29.1 -30.2 0.92", "54 (5 O) 1.84 2.17 -12.2 -12.2 -12.5 -14.0 0.55", "55 (4 O) 1.83 1.87 -13.0 -12.9 -13.6 -14.1 0.67", "56 (4 O) 1.83 1.87 15.3 15.2 15.9 16.4 0.43", "57 (4 O) 1.81 1.87 17.0 16.9 17.5 18.7 0.59", "58 (5 O) 1.83 2.11 -26.0 -26.2 -27.0 -28.0 0.68", "59 (4 O) 1.83 1.85 17.0 16.9 17.6 18.5 0.55", "60 (4 O) 1.78 1.93 18.3 18.4 19.0 20.3 0.81", "61 (4 O) 1.80 1.90 -20.5 -20.5 -21.4 -22.6 0.63", "62 (5 O) 1.89 1.99 -11.3 -11.4 -11.7 12.2 1.00", "63 (4 O) 1.82 1.96 32.1 32.1 33.1 35.7 0.98", "64 (4 O) 1.86 1.94 15.4 15.5 15.9 16.4 0.75", "65 (4 O) 1.82 1.89 23.7 23.7 24.6 25.6 0.87", "66 (4 O) 1.80 1.90 -15.7 -15.8 -16.4 -17.5 0.78", "67 (4 O) 1.80 1.90 19.9 19.9 20.7 21.5 0.51", "68 (4 O) 1.83 1.88 26.5 26.4 27.3 28.9 0.60", "69 (4 O) 1.81 1.92 19.5 19.7 20.5 21.1 0.35", "70 (6 O) 1.87 2.25 -27.7 -28.0 -28.7 -29.5 0.39", "71 (4 O) 1.84 1.93 21.2 21.2 21.7 23.3 0.44"], "mean_size_of_C_Q_MHz": {"all": {"r²SCAN": 18.8, "LAK": 18.9, "HSE06": 19.5, "semicore r²SCAN": 20.4}, "the 33 with 4 O": {"r²SCAN": 19.2, "LAK": 19.3, "HSE06": 20.0, "semicore r²SCAN": 21.0}, "the 14 with 5 O": {"r²SCAN": 17.1, "LAK": 17.2, "HSE06": 17.6, "semicore r²SCAN": 18.4}}}, "¹⁷O": {"columns": "the atom (and its neighbours), its shortest and longest bonds in Å, C_Q in MHz in r²SCAN, LAK, HSE06 and semicore r²SCAN, and η in r²SCAN", "rows": ["72 (InGa2) 1.88 2.21 6.24 5.87 6.50 6.25 0.24", "73 (Ga3) 1.88 1.93 6.17 5.79 6.36 6.18 0.62", "74 (Ga3) 1.86 1.95 5.89 5.51 6.10 5.91 0.21", "75 (Ga3) 1.87 2.02 5.34 5.02 5.55 5.35 0.44", "76 (InGa2) 1.82 2.14 4.28 3.96 4.52 4.29 0.47", "77 (InGa2) 1.84 2.30 4.60 4.25 4.81 4.61 0.58", "78 (In2Ga) 1.87 2.15 4.07 3.74 4.29 4.07 0.34", "79 (Ga3) 1.89 1.90 5.94 5.51 6.19 5.96 0.20", "80 (In2Ga) 1.82 2.12 4.97 4.64 5.19 4.96 0.42", "81 (InGa2) 1.83 2.05 5.70 5.29 5.94 5.70 0.32", "82 (InGa2) 1.86 2.06 5.34 4.83 5.64 5.34 0.39", "83 (InGa2) 1.83 2.17 -5.72 -5.39 -5.88 -5.74 0.67", "84 (In2Ga) 1.89 2.17 5.18 4.81 5.41 5.18 0.64", "85 (In3) 2.10 2.11 3.00 2.69 3.22 2.99 0.54", "86 (InGa2) 1.84 2.14 6.60 6.33 6.73 6.61 0.52", "87 (In2Ga) 1.80 2.29 -4.25 -4.00 -4.47 -4.26 0.36", "88 (InGa3) 1.86 2.34 -3.40 -3.28 -3.49 -3.41 0.90", "89 (InGa2) 1.84 2.10 5.38 5.14 5.52 5.38 0.25", "90 (In2Ga2) 1.90 2.36 2.01 1.91 2.08 2.01 0.36", "91 (In2Ga) 1.83 2.16 4.08 3.80 4.30 4.08 0.37", "92 (Ga2) 1.79 1.83 5.54 5.27 5.71 5.56 0.53", "93 (Ga3) 1.82 2.15 5.69 5.33 5.88 5.71 0.56", "94 (In2Ga) 1.85 2.21 5.66 5.37 5.80 5.67 0.93", "95 (In2Ga) 1.86 2.12 5.46 5.03 5.70 5.45 0.08", "96 (In2Ga2) 1.87 2.36 -2.56 -2.51 -2.59 -2.56 0.20", "97 (Ga3) 1.83 1.94 6.41 6.03 6.62 6.43 0.41", "98 (In2Ga2) 1.90 2.28 -1.79 -1.72 -1.88 -1.81 0.95", "99 (InGa2) 1.86 2.32 -4.66 -4.41 -4.81 -4.67 0.43", "100 (InGa2) 1.83 2.09 5.22 4.80 5.47 5.23 0.48", "101 (InGa2) 1.80 2.15 5.47 5.12 5.67 5.48 0.22", "102 (In2Ga) 1.81 2.20 5.55 5.16 5.82 5.56 0.13", "103 (In4) 2.10 2.50 3.10 2.80 3.33 3.09 0.64", "104 (InGa2) 1.85 2.21 5.15 4.76 5.38 5.16 0.46", "105 (InGa2) 1.80 2.39 4.99 4.65 5.19 5.00 0.46", "106 (Ga3) 1.87 1.90 6.90 6.52 7.08 6.92 0.22", "107 (InGa2) 1.82 2.22 4.98 4.64 5.21 5.01 0.74", "108 (InGa2) 1.83 2.12 4.74 4.33 5.03 4.76 0.60", "109 (In2Ga2) 1.88 2.36 -2.50 -2.42 -2.54 -2.51 0.83", "110 (In2Ga) 1.82 2.15 5.21 4.86 5.42 5.22 0.04", "111 (In3Ga) 1.99 2.16 2.74 2.62 2.79 2.73 0.60", "112 (Ga3) 1.86 1.92 6.30 5.95 6.48 6.32 0.29", "113 (Ga3) 1.86 1.97 5.43 5.08 5.65 5.45 0.34", "114 (InGa2) 1.81 2.20 5.08 4.78 5.25 5.09 0.89", "115 (InGa2) 1.85 2.10 4.08 3.81 4.20 4.07 0.41", "116 (InGa2) 1.84 2.13 5.19 4.90 5.38 5.20 0.31", "117 (In3Ga) 1.98 2.24 3.52 3.42 3.57 3.51 0.44", "118 (Ga2) 1.77 1.78 -6.66 -6.27 -6.91 -6.67 0.35", "119 (InGa2) 1.82 2.12 5.19 4.82 5.43 5.20 0.28", "120 (InGa2) 1.83 2.16 3.65 3.43 3.80 3.66 0.97", "121 (Ga3) 1.86 1.94 5.93 5.58 6.12 5.95 0.28", "122 (Ga3) 1.81 1.99 3.13 2.92 3.28 3.14 0.41", "123 (In2Ga2) 1.82 2.29 -2.40 -2.23 -2.52 -2.40 0.68", "124 (InGa3) 1.86 2.32 -4.46 -4.30 -4.57 -4.46 0.66", "125 (InGa2) 1.83 2.09 5.50 5.09 5.74 5.50 0.35", "126 (In3Ga) 1.89 2.23 1.34 1.23 1.47 1.33 0.67", "127 (InGa2) 1.83 2.16 5.50 5.14 5.72 5.52 0.51", "128 (InGa2) 1.79 2.10 4.58 -4.36 4.79 4.59 1.00", "129 (Ga3) 1.87 1.98 5.10 4.87 5.23 5.11 0.80", "130 (Ga3) 1.85 2.28 -4.84 -4.62 -5.02 -4.86 0.97", "131 (InGa3) 1.95 2.24 -2.40 -2.29 -2.48 -2.41 0.22", "132 (In2Ga) 2.00 2.10 -3.71 -3.59 -3.80 -3.69 0.60", "133 (InGa2) 1.83 2.08 5.75 5.29 6.00 5.76 0.49", "134 (Ga3) 1.84 1.96 6.02 5.66 6.25 6.04 0.31", "135 (Ga3) 1.85 1.94 4.31 4.06 4.48 4.32 0.59", "136 (InGa2) 1.81 2.20 6.51 6.08 6.72 6.53 0.51", "137 (In2Ga) 1.84 2.28 4.92 4.63 5.10 4.92 0.41", "138 (In2Ga) 1.82 2.17 4.91 -4.62 5.12 4.92 0.96", "139 (In2Ga) 1.85 2.16 5.15 4.73 5.40 5.15 0.24", "140 (In2Ga) 1.93 2.16 3.55 3.29 3.76 3.55 0.20", "141 (InGa2) 1.85 2.18 4.28 4.02 4.43 4.29 0.64", "142 (InGa2) 1.85 2.27 5.13 4.82 5.34 5.15 0.51", "143 (In3) 2.04 2.30 5.79 5.35 6.08 5.78 0.51", "144 (InGa2) 1.85 2.13 4.83 4.53 5.01 4.85 0.59", "145 (In2Ga2) 1.93 2.25 3.07 2.98 3.13 3.07 0.68", "146 (InGa2) 1.82 2.12 5.04 4.73 5.22 5.05 0.52", "147 (In2Ga) 1.81 2.22 5.56 5.22 5.76 5.56 0.21", "148 (In2Ga2) 1.85 2.34 2.99 2.73 3.20 3.01 0.40", "149 (In2Ga2) 1.85 2.63 3.94 3.79 4.03 3.93 0.88", "150 (InGa2) 1.85 2.16 4.70 4.31 4.95 4.72 0.70", "151 (In2Ga) 1.81 2.15 -4.05 -3.81 -4.25 -4.06 0.86", "152 (InGa2) 1.85 2.16 3.23 3.06 3.38 3.23 0.33", "153 (InGa2) 1.86 2.25 6.01 5.72 6.17 6.02 0.20", "154 (In4) 2.13 2.34 -3.05 -2.91 -3.22 -3.04 0.82", "155 (In2Ga2) 1.95 2.25 2.65 2.59 2.67 2.63 0.55", "156 (InGa2) 1.82 2.07 5.07 4.69 5.32 5.08 0.51", "157 (In2Ga2) 1.90 2.49 -3.45 -3.23 -3.61 -3.45 0.81", "158 (InGa2) 1.87 2.19 5.02 4.75 5.20 5.03 0.63", "159 (InGa2) 1.86 2.11 5.40 5.14 5.55 5.41 0.68", "160 (InGa3) 1.90 2.54 2.85 2.75 2.90 2.85 0.23", "161 (InGa2) 1.84 2.05 5.13 4.75 5.37 5.13 0.60", "162 (InGa2) 1.81 2.11 5.58 5.19 5.78 5.58 0.54", "163 (InGa2) 1.81 2.21 5.38 5.04 5.60 5.40 0.70", "164 (InGa2) 1.80 2.21 -4.93 -4.63 -5.11 -4.95 0.98", "165 (Ga3) 1.82 2.06 -4.94 -4.61 -5.15 -4.95 0.96", "166 (Ga3) 1.86 2.00 5.57 5.34 5.69 5.58 0.68", "167 (In2Ga2) 1.90 2.38 -2.30 -2.19 -2.36 -2.30 0.17", "168 (InGa2) 1.83 2.09 5.82 5.36 6.08 5.83 0.28", "169 (Ga3) 1.84 1.89 4.99 4.80 5.12 5.01 0.86", "170 (InGa3) 1.90 2.26 1.59 1.53 1.60 1.58 0.90", "171 (InGa2) 1.84 2.22 4.66 4.30 4.89 4.67 0.74", "172 (InGa2) 1.84 2.17 -5.41 -5.22 -5.56 -5.44 0.83", "173 (InGa2) 1.83 2.31 4.80 4.46 5.01 4.82 0.73", "174 (InGa2) 1.81 2.14 5.17 4.84 5.37 5.17 0.36", "175 (In3) 2.10 2.13 4.50 4.14 4.79 4.49 0.24", "176 (In2Ga) 1.82 2.19 5.49 5.14 5.71 5.49 0.45", "177 (In2Ga2) 1.89 2.32 -2.95 -2.86 -2.97 -2.96 0.72", "178 (In2Ga) 1.80 2.25 4.49 4.22 4.63 4.50 0.52", "179 (InGa2) 1.87 2.08 5.60 5.24 5.78 5.60 0.25"], "mean_size_of_C_Q_MHz": {"all": {"r²SCAN": 4.66, "LAK": 4.37, "HSE06": 4.84, "semicore r²SCAN": 4.66}, "the 84 with 3 metals": {"r²SCAN": 5.12, "LAK": 4.79, "HSE06": 5.32, "semicore r²SCAN": 5.13}, "the 22 with 4 metals": {"r²SCAN": 2.78, "LAK": 2.65, "HSE06": 2.86, "semicore r²SCAN": 2.77}}}, "run_times": ["r²SCAN ground state, with core levels and field gradients, in VASP (180 atoms): 742 s on 16 vCPUs (Intel Xeon).", "LAK ground state, with core levels and field gradients, in VASP (180 atoms): 842 s on 16 vCPUs (Intel Xeon).", "HSE06 ground state, with core levels and field gradients, in VASP (180 atoms): 3,120 s on 16 vCPUs (Intel Xeon).", "semicore r²SCAN ground state, with core levels and field gradients, in VASP (180 atoms): 2,790 s on 16 vCPUs (AMD EPYC)."]}